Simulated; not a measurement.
{"material": "amorphous Si₄₉Al₄₅Ti₆ oxynitride with 36% N", "family": "silicate, aluminate and oxynitride glasses", "design": {"Al": 45, "Mg": 0, "Sr": 0, "La": 0, "Y": 0, "Sc": 0, "Ta": 0, "Ti": 6, "nitrogen": 36}, "nominal_atomic_percent": {"Si": 19.57, "Al": 17.97, "Ti": 2.4, "O": 38.44, "N": 21.62}, "method": "A learned potential (a NEP fitted to r²SCAN) cooled 16 melts of about 399 atoms from 3774 K at 7 K/ps in LAMMPS. Anions were kept from pairing in the melts, and any percentage of N in the name is of the anions. The densities and neighbours are the potential's, at 300 K, over the 16 that stayed amorphous. The mean coordination counts the anions around a cation, which lie within 2.4 Å of Al, 2.1 Å of Si and 2.55 Å of Ti, or 0.1 Å more for nitrogen. The neighbours are counted in the same way. The rest are means over small cells, which the potential quenched faster. r²SCAN in the DFT code relaxed the atoms without spin, in a cell whose volume the potential had set, and HSE06 was run on the result. A gap lies between a cell's highest filled and lowest empty levels at Γ, so tail and defect states count. The formation energy is from the elements' crystals and O₂ and N₂ molecules, with no correction. The quench is many orders of magnitude faster than any real melt's, and the glass has no hydrogen or pores, so a deposited film may be denser or lighter. This composition may crystallise, unmix or lose nitrogen when it is really melted.", "check_against_measurements": {"summary": "This method's density was compared with 56 measurements on bulk silicate, aluminate and oxynitride glasses, of which 23 were new after the potential's last refit. It was 4% low on average and 11% low at worst, in the only glass with Ta, and a change between two glasses was off by 3.7% (root mean square). Only one glass had Ti, and every one with nitrogen also had Mg, Sr, Sc, Y or La. The number density is the same quantity over the known mean mass, so it has the same errors. No deposited film was compared, and nor was any gap, formation energy or coordination number.", "properties": {"density": {"bar": "met", "least_change_taken_as_resolved": "8%"}, "number density": {"bar": "met", "least_change_taken_as_resolved": "8%"}}}, "density_g_per_cm3": {"mean": 2.849, "standard_error": 0.009}, "atoms_per_nm3": {"mean": 83.003, "standard_error": 0.27}, "mean_coordination": {"mean": 4.173, "standard_error": 0.006}, "formation_energy_ev_per_atom": {"mean": -2.279, "standard_error": 0.009}, "r2scan_gap_ev": {"mean": 2.536, "standard_error": 0.104}, "hse06_gap_ev": {"mean": 3.686, "standard_error": 0.111}, "each_glass_density_g_per_cm3": [2.757, 2.871, 2.831, 2.836, 2.866, 2.834, 2.837, 2.867, 2.906, 2.802, 2.892, 2.81, 2.88, 2.871, 2.849, 2.873], "neighbours": {"Al": {"O": {"number": 2.873, "distance_angstrom": 1.832}, "N": {"number": 1.391, "distance_angstrom": 1.895}}, "Si": {"O": {"number": 2.018, "distance_angstrom": 1.655}, "N": {"number": 1.985, "distance_angstrom": 1.727}}, "Ti": {"O": {"number": 2.608, "distance_angstrom": 2.001}, "N": {"number": 2.268, "distance_angstrom": 1.997}}}, "small_cells": {"asked": 6, "relaxed": 6, "with_hse06": 6, "whose_relaxation_ended_early": 0, "with_crystalline_order": 0}, "run_times": ["a learned potential's quench at 7 K/ps in LAMMPS, 4 melts to a run, 4 runs (398 to 401 atoms): 5,372 to 5,714 s each on 4 vCPUs (AMD EPYC).", "a learned potential's quench of 6 small cells in LAMMPS (80 atoms): 201 s on 4 vCPUs (AMD EPYC).", "r²SCAN relaxation, 6 runs (78 to 80 atoms): 27 to 66 s each on 16 vCPUs (Intel Xeon).", "r²SCAN single point, 6 runs (78 to 80 atoms): 7 to 15 s each on 16 vCPUs (AMD EPYC, Intel Xeon).", "HSE06 single point, 6 runs (78 to 80 atoms): 14 to 33 s each on 16 vCPUs (Intel Xeon)."]}